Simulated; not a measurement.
{"formula": "Li2O", "space_group": "Fm-3m", "property": "vacancy", "of": {"defect": "Li vacancy", "charge": 0}, "method": {"name": "r²SCAN supercell, relaxed in a fixed cell", "program": "dft", "known_error": "In 25 pure metals the vacancy's energy was 0.3 eV from the measured one on average and up to 1.1 eV off, and five vacancies other than O's in compounds with a gap were 0.2 to 1.1 eV too low; no alloy or metallic compound was checked, and of magnetic compounds only two oxides, whose O vacancies were 0.3 and 0.9 eV too high."}, "notes": ["It is in a supercell of 108 atoms that repeats every 10.2 Å.", "In the compound the chemical potential of Li is at most its element's, and wherever it is lower, the vacancy costs less by as much.", "This functional tends to spread holes that may really be localised, with a distortion and a deep level, and no starting structure was made to localise one.", "Only the neutral defect was calculated, though in a crystal with a gap a charged one may cost less.", "The remaining notes are on the crystal's structure and ground state.", "The gap in r²SCAN is typically 20 to 30% too narrow, by our tests."], "caution": "Some of these results are doubtful; see the notes after them.", "structure": {"cell": {"a": 4.573}, "sites": [["Li", "8c", 0.25, 0.25, 0.25], ["O", "4a", 0, 0, 0]], "relaxed_in": "r²SCAN", "starting_structure": "a measured one from the Crystallography Open Database"}, "values": {"formation_energy_with_its_atom_put_in_its_element_eV": 3.86, "the_same_with_no_atom_moved_eV": 4.84, "element_as": "bcc Li (space group Im-3m)", "change_of_net_moment_muB": null}, "ground_state": {"method": "r²SCAN", "program": "dft", "energy_above_hull_meV_per_atom": 0, "magnetic_order": "none"}, "notes_on_the_results": {"notes": ["Relaxing moves the nearest atoms: 4 O by 0.13 Å outwards on average; 6 Li by 0.23 Å inwards on average.", "It has no moment in this cell, where both spins share an odd number of electrons equally, though a lone vacancy would have at least one unpaired. The crystal's gap in r²SCAN is 5.77 eV, and the vacancy leaves 1.0 holes in the valence band or near it. Electrons or holes crowd the band of so small a cell, and an estimate of that, 0.06 eV, has been taken off the energy.", "A learned potential (PET-OMat) gave DFT its first guess, and found no other low minimum by pushing the atoms around this vacancy."]}, "run_times": {"this_property": ["The learned potential PET-OMat, relaxations of a supercell with a vacancy (107 atoms, 1 defect position): 47 s on 16 vCPUs (AMD EPYC).", "r²SCAN relaxation in a fixed cell, 2 runs (9 k-points, 4 steps): 38 s (107 atoms) and 44 s (108 atoms) on 16 vCPUs (AMD EPYC).", "r²SCAN single point, 4 runs (107 atoms): from 13 s (9 k-points) to 74 s (9 k-points, spin-polarised) on 16 vCPUs (AMD EPYC), summing to 2.8 min.", "r²SCAN single point, 2 runs (3 atoms): 1 s (324 k-points) and 3 s (972 k-points) on 4 vCPUs (AMD EPYC).", "Together these used 80 vCPU-minutes.", "Its runs, timed or not, include those on the perfect crystal, but not any shared ones behind its element's energy."]}}